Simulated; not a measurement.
{"formula": "Sr3ZnRu2O9", "space_group": "P-3m1", "property": "refractive index and optical absorption", "method": {"name": "r²SCAN by independent particles, moved to HSE06's gap, without excitons, local fields, phonons or spin–orbit coupling", "program": "dft", "known_error": "We have no test on magnets, and in our tests on 54 other crystals with direct gaps over 1.2 eV, it missed the refractive index measured below the gap by 3% on average."}, "notes": ["In a magnet one shift for all transitions is crude, and those within an ion's own shell, which colour many such crystals, are missing.", "The onsets share the error of HSE06's gap. In our one test on a magnet of a 4d or 5d metal HSE06's gap was about 2 eV wider than the measured one, and in 44 magnetic insulators of 3d metals it missed by 0.7 eV on average.", "The remaining notes are on the crystal's structure and ground state.", "r²SCAN can choose the wrong magnetic order, or give one to a crystal that really has none."], "caution": "The crystal's structure or ground state is in some doubt; see the notes after the results.", "structure": {"cell": {"a": 5.571, "c": 6.833}, "sites": [["Sr", "1a", 0, 0, 0], ["Sr", "2d", "1/3", "2/3", 0.3388], ["Zn", "1b", 0, 0, 0.5], ["Ru", "2d", "1/3", "2/3", 0.8302], ["O", "3e", 0.5, 0, 0], ["O", "6i", 0.1714, 0.8286, 0.6737]], "relaxed_in": "r²SCAN", "starting_structure": "a calculated one from the Alexandria database"}, "values": {"refractive_index_at_long_wavelengths": 2.5, "electronic_permittivity": 6.23, "refractive_index_at_589_nm": 2.75, "refractive_index_at_589_nm_by_polarisation": {"across c": 2.73, "along c": 2.79}, "birefringence_at_long_wavelengths": 0.028, "birefringence_at_589_nm": 0.064, "abbe_number": null, "onset_of_direct_absorption_at_1_per_μm_eV": 2.86, "onset_above_band_gap_eV": 0.23, "onset_of_direct_absorption_at_10_per_μm_eV": 3.0, "direct_absorption_at_589_nm_per_μm": 0, "efficiency_of_an_ideal_solar_cell_0.5_μm_thick_by_direct_absorption_percent": 6.6}, "ground_state": {"method": "r²SCAN", "program": "dft", "energy_above_hull_meV_per_atom": 8, "magnetic_order": "antiferromagnetic"}, "notes_on_the_results": {"notes": ["Every transition is moved up by 1.31 eV, which makes the least direct gap 2.67 eV, as in HSE06. The band gap in HSE06 is 2.63 eV, and without phonons nothing is absorbed between the two.", "The transition across r²SCAN's least direct gap, at M, is forbidden or nearly so: its Kane energy 2|p|²/m is under 0.01 eV. The first transition at that point whose mean Kane energy is 1 eV or more lies 2.86 eV higher.", "Some polarisation reaches 1 per μm at 2.76 eV, and at 2.91 eV all of them do, a spread of 0.15 eV. By axis, it is first reached at 2.91 eV across c and 2.76 eV along c.", "Up to 10 eV, the mean ε₂, smoothed by 0.1 eV, has peaks of 12 at 3.1 eV, 6.2 at 4.3 eV and 8.0 at 5.6 eV.", "The mean index rises by 0.3150 from 656 to 486 nm, for an Abbe number of 5.6, which doesn't count, since the crystal absorbs at or near those wavelengths.", "Sunlight (AM1.5G) offers 4.7 mA/cm² above the band gap of 2.63 eV, of which a film 500 nm thick on a mirror, with no reflection at its front, absorbs 3.1. With only the radiative loss of a perfect absorber with that gap, a film's efficiency would be 6.6%.", "The remaining notes are on the crystal's structure and ground state.", "The crystal lies 8 meV per atom above another structure of this formula, one built by analogy with a form of Sr₃CaRu₂O₉, in space group P2_1/c.", "Without a U, the gap in r²SCAN of a compound with moments on an open d shell can be several times too narrow.", "The ground state leaves out spin–orbit coupling, which is strong on Ru, and can change or remove the moments, and with them the order and any gap."]}, "run_times": {"this_property": ["HSE06 single point with band energies (15 atoms, 36 k-points, bands at 3 k-points, spin-polarised): 60 s on 16 vCPUs (Intel Xeon).", "r²SCAN single point with independent-particle optics (15 atoms, 288 k-points, 131 bands, k·p interpolation between the k-points, spin-polarised): 41 s on 16 vCPUs (AMD EPYC).", "r²SCAN single point with independent-particle optics (15 atoms, 288 k-points, 1 k-point for the optics, 45 empty bands, spin-polarised): 26 s on 16 vCPUs (AMD EPYC).", "Together these used 34 vCPU-minutes."]}}